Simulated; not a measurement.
{"formula": "BAs", "space_group": "F-43m", "property": "a dopant's or impurity's charge states, levels and formation energy", "of": {"defect": "Sc on B's site"}, "series": ["Guests on B's site in BAs (F-43m)", "Sc on B's site in different crystals"], "results": {"r²SCAN": {"method": {"name": "r²SCAN supercell at one k-point, searched from several starting structures in PBEsol, corrected for its size, and set against HSE06's band edges", "program": "VASP 6.6.1 for the supercells and the alignment of the band edges, and our DFT code for the host's permittivities, gap in HSE06 and competing phases, with our own scripts for the search, the relaxations and the size correction", "known_error": "As it's run here, against 16 measured levels of s and p elements on a site (12 in Si or Ge), this method was 0.09 eV off on average, or 7% of the gap (34% at worst), where guessing mid-gap is 31% off. That passed our mark. It gave no value for 2 more. The tests of the method as it's run here weren't blind: the calculation, and our rules for which values count, were refined after results on those cases had been seen, though nothing was fitted to them. Formation energies were checked only for 8 interstitial 3d metals in Si, and were 0.43 eV (16%) from measured ones on average, and mostly too low.", "formation_energies": "They are VASP's, all lowered by 0.12 eV, which is our DFT code's difference from it on single points at a charge of 0, each with its own elements. That is because VASP's PAW files here are lighter."}, "values": {"host_band_gap_in_HSE06_eV": 1.83, "stable_charges": [2, 1, 0], "transition_levels": [{"charges": "+2/+1", "above_valence_band_eV": 0.06, "below_conduction_band_eV": 1.77}, {"charges": "+1/0", "above_valence_band_eV": 0.2, "below_conduction_band_eV": 1.62}], "formation_energy_with_fermi_level_at_valence_band_top_eV": {"+2": 5.26, "+1": 5.32, "0": 5.52, "-1": 7.57}, "formation_energy_with_fermi_level_in_mid_gap_eV": 5.52, "growth_for_these_energies": {"favours_the_defect": "most", "chemical_potentials_from_elements_at_0_K_eV": {"Sc": -3.19, "B": -0.24}, "in_equilibrium_with": ["the phases into which the crystal would decompose, in its place", "elemental As", "solid B₆As from the Materials Project", "solid ScAs from the Materials Project"]}, "unpaired_electrons": {"+2": 0, "+1": 1, "0": 0}}, "bader_charges": {"method": "Bader's partition of r²SCAN's density in our DFT code, on VASP's structures and spins, in units of e. They are usually much smaller than formal charges.", "by_the_cell's_charge": {"+2": {"guest": 1.54, "atom_that_it_replaces": 0.21, "nearest_neighbours": [{"element": "B", "count": 2, "mean_charge": 0.12, "in_the_perfect_crystal": 0.21}, {"element": "As", "count": 4, "mean_charge": -0.47, "in_the_perfect_crystal": -0.21}]}, "+1": {"guest": 1.51, "atom_that_it_replaces": 0.21, "nearest_neighbours": [{"element": "B", "count": 3, "mean_charge": -0.07, "in_the_perfect_crystal": 0.21}, {"element": "As", "count": 6, "mean_charge": -0.36, "in_the_perfect_crystal": -0.21}]}, "0": {"guest": 1.47, "atom_that_it_replaces": 0.21, "nearest_neighbours": [{"element": "B", "count": 3, "mean_charge": 0.03, "in_the_perfect_crystal": 0.21}, {"element": "As", "count": 3, "mean_charge": -0.56, "in_the_perfect_crystal": -0.21}]}}}, "second_code": {"method": "Our DFT code repeated the stable states in r²SCAN as single points on VASP's structures and spins, with its own PAW files and its own energies of the elements. It then searched each for a lower electronic state, with the spin free and the atoms held. The structures, the band edges, any change in a larger supercell and any hydrogen-like estimate are taken from the first calculation, so those aren't checked.", "levels_above_valence_band": {"(+2/+1)": {"VASP_eV": 0.06, "dft_eV": 0.02, "difference_as_percent_of_the_gap": -1.8}, "(+1/0)": {"VASP_eV": 0.2, "dft_eV": 0.22, "difference_as_percent_of_the_gap": 0.7}}, "formation_energy_from_the_elements_in_mid_gap": {"VASP_eV": 2.69, "dft_eV": 2.57, "difference_as_percent": -4.5}, "search_by_charge": {"+2": "It found no state more than 0.05 eV lower.", "+1": "It found no state more than 0.05 eV lower.", "0": "It found no state more than 0.05 eV lower."}}, "g0w0": {"method": "Our DFT code ran G₀W₀ from r²SCAN, without spin–orbit coupling, on the host's own cell, with a k-mesh of 5×5×5, and on the defect's closed shells, with the supercell's 54 sites and one k-point. A closed shell's quasiparticle gives the level with the atoms held, and our own code corrects that for the cell's size, taking its charge as a point. VASP's energy of the relaxation that follows is added where an electron leaves, and subtracted where one arrives. A level that takes several electrons at once is the mean of its steps. These levels weren't converged in the cell's size or checked against measurements, and a d or f level can depend strongly on the functional from which G₀W₀ starts.", "host's_gap_eV": 2.01, "levels": {"(+2/+1)": {"r²SCAN's_level_as_percent_of_HSE06's_gap": 3, "G₀W₀'s_level_above_its_valence_band_eV": 0.06, "as_percent_of_its_gap": 3, "steps": [{"from_charge": 2, "to_charge": 1, "G₀W₀'s_level_with_the_atoms_held_eV": 0.39, "r²SCAN's_relaxation_energy_eV": 0.34, "doubt": "Relaxed from its copy nearest the initial structure, the final state lies 0.07 eV higher in this supercell, so the relaxation energy is unsure by at least that difference."}]}, "(+1/0)": {"r²SCAN's_level_as_percent_of_HSE06's_gap": 11, "G₀W₀'s_level_above_its_valence_band_eV": 0.1, "as_percent_of_its_gap": 5, "steps": [{"from_charge": 0, "to_charge": 1, "G₀W₀'s_level_with_the_atoms_held_eV": 0.02, "r²SCAN's_relaxation_energy_eV": 0.08, "doubt": "Relaxed from its copy nearest the initial structure, the final state lies 0.07 eV higher in this supercell, so the relaxation energy is unsure by at least that difference."}]}}}}, "HSE06": {"method": {"name": "HSE06 supercell at one k-point, with the atoms relaxed from where r²SCAN left them after a search in PBEsol, and corrected for its size", "program": "Our DFT code, after the semilocal runs in VASP 6.6.1, with our own scripts for the search, the relaxations and the size correction", "known_error": "As it's run here, against 18 measured levels of s and p elements on a site (13 in Si or Ge), this method was 0.08 eV off on average, or 9% of the gap (36% at worst), and mostly too high, where guessing mid-gap is 32% off. That passed our mark. The tests of the method as it's run here weren't blind: the calculation, and our rules for which values count, were refined after results on those cases had been seen, though nothing was fitted to them."}, "values": {"host_band_gap_eV": 1.83, "stable_charges": [1, 0], "transition_levels": [{"charges": "+1/0", "above_valence_band_eV": 0.18, "below_conduction_band_eV": 1.65}]}}, "DD-RSH-CAM": {"method": {"name": "DD-RSH-CAM supercell at one k-point, with the atoms relaxed from where r²SCAN left them after a search in PBEsol, and corrected for its size", "program": "Our DFT code, after the semilocal runs in VASP 6.6.1, with our own scripts for the search, the relaxations and the size correction", "known_error": "As it's run here, against 16 measured levels of s and p elements on a site (13 in Si or Ge), this method was 0.10 eV off on average, or 10% of the gap (42% at worst), and mostly too high, where guessing mid-gap is 31% off. That passed our mark. It gave no value for 2 more. The tests of the method as it's run here weren't blind: the calculation, and our rules for which values count, were refined after results on those cases had been seen, though nothing was fitted to them."}, "values": {"host_band_gap_eV": 1.79, "stable_charges": [1, 0], "transition_levels": [{"charges": "+1/0", "above_valence_band_eV": 0.25, "below_conduction_band_eV": 1.55}]}}}, "agreement": "The functionals r²SCAN, HSE06 and DD-RSH-CAM agree that this defect can turn positive (a donor level), but not on its charges: in r²SCAN it is stable at a charge of +2, +1 and 0; in HSE06 and DD-RSH-CAM at +1 and 0. A level counts here however deep it is, and needn't dope the crystal. The one level that can be compared is (+1/0): r²SCAN, HSE06 and DD-RSH-CAM put it 11%, 10% and 14% of the way up their gaps, and differ by 4% of the gap. These results aren't independent: the hybrids start from r²SCAN's structures and spins, or from each other's, and try no other charge, and r²SCAN takes HSE06's band edges.", "formation_energy_from_the_elements_in_mid_gap": {"about": "The guest comes from its element at 0 K, and any atom that it replaces returns to its own, so no compound limits their chemical potentials. The Fermi level is in the middle of HSE06's gap, and each method has its own lowest charge there. The elements have r²SCAN's structures and magnetic orders in each method, but for weak moments and moves worth under 0.05 eV, and any change that r²SCAN found in a larger supercell is added in each. Unless it's noted otherwise, the r²SCAN and rev-vdW-DF2 values are VASP's, shifted by our DFT code's difference from it on single points in r²SCAN. The HSE06 value comes from the same code and supercells as its levels, with no dispersion forces. The rev-vdW-DF2 value comes from single points in VASP on r²SCAN's structures and spins, at each charge within 0.5 eV of the lowest in r²SCAN. HSE06's and rev-vdW-DF2's formation energies haven't been checked against measurements. HSE06's value rests on elemental Sc, and a hybrid is poorly suited to a metal with partly filled d bands.", "r²SCAN": {"program": "VASP, shifted towards our DFT code", "charge": 0, "energy_eV": 2.57}, "HSE06": {"program": "our DFT code", "charge": 0, "energy_eV": 2.65, "by_charge_with_fermi_level_at_valence_band_top_eV": {"+1": 2.47, "0": 2.65}}, "rev-vdW-DF2": {"program": "VASP, shifted towards our DFT code", "charge": 0, "energy_eV": 2.49}, "agreement": {"on_the_sign": "they agree", "spread_eV": 0.16, "spread_as_percent_of_the_mean_size": 6}}, "explaining_quantities": {"about": "These are for the first supercell, and the charges that came out stable, except those whose energy is only an estimate. Each functional relaxes from the last one's structure, and stops once it's predicted to gain under 8 meV more (16 in r²SCAN, after its first step), so distances may be a few hundredths of an Å off its own minimum, or still the last one's. One k-point can split bonds that should be equal, by as much as 6% for a soft centre in a narrow gap, and so a splitting of that size doesn't show a real distortion. A guest's move off its site may be false too. Orbitals are Kohn–Sham ones at the supercell's one k-point, which misses the band edges, and count from that functional's own valence-band top with no correction for the cell's charge, so they aren't transition levels. The nearest atoms needn't all be bonded.", "host_band_edges_on_r²SCAN's_structure_with_the_mean_potentials_aligned": {"r²SCAN": {"valence_band_top_eV": 0.0, "conduction_band_bottom_eV": 1.37}, "HSE06": {"valence_band_top_eV": -0.3, "conduction_band_bottom_eV": 1.52}}, "host_static_permittivity_in_r²SCAN_principal_values": [9.4, 9.4, 9.4], "r²SCAN": {"moments_and_shares": "within VASP's atomic spheres", "nearest_atoms_of_the_replaced_atom_Å": {"As": [2.07, 2.07, 2.08, 2.08]}, "by_charge": {"+2": {"nearest_atoms_Å": {"As": [2.38, 2.39, 2.61, 2.61], "B": [2.89, 2.89, 2.91, 2.91]}, "guest_off_its_site_Å": 0.85, "largest_move_of_a_host_atom_Å": 0.66, "the_cell's_moment_μB": 0, "highest_filled_orbital": {"eV": -0.64, "percent_on_the_guest": 2}, "lowest_empty_orbital": {"eV": 0.6, "percent_on_the_guest": 15}}, "+1": {"nearest_atoms_Å": {"B": [2.32, 2.34, 2.35], "As": [2.41, 2.41, 2.42, 2.7, 2.7, 2.73]}, "guest_off_its_site_Å": 1.68, "largest_move_of_a_host_atom_Å": 0.25, "the_cell's_moment_μB": 1, "moment_on_the_guest_μB": 0.04, "highest_filled_orbital": {"eV": 0.26, "percent_on_the_guest": 7}, "lowest_empty_orbital": {"eV": 0.76, "percent_on_the_guest": 8}}, "0": {"nearest_atoms_Å": {"As": [2.34, 2.36, 2.38], "B": [2.56, 2.57, 2.61]}, "guest_off_its_site_Å": 1.2, "largest_move_of_a_host_atom_Å": 0.36, "the_cell's_moment_μB": 0, "highest_filled_orbital": {"eV": -0.01, "percent_on_the_guest": 18}, "lowest_empty_orbital": {"eV": 1.82, "percent_on_the_guest": 27}}}}, "HSE06": {"moments_and_shares": "Hirshfeld's and Voronoi's, in our DFT code", "nearest_atoms_of_the_replaced_atom_Å": {"As": [2.07, 2.07, 2.08, 2.08]}, "by_charge": {"+1": {"nearest_atoms_Å": {"B": [2.31, 2.34, 2.34], "As": [2.41, 2.41, 2.42, 2.7, 2.7, 2.72]}, "guest_off_its_site_Å": 1.69, "largest_move_of_a_host_atom_Å": 0.25, "the_cell's_moment_μB": 1, "moment_on_the_guest_μB": 0.04, "highest_filled_orbital": {"eV": 0.2, "percent_on_the_guest": 4}, "lowest_empty_orbital": {"eV": 1.17, "percent_on_the_guest": 5}}, "0": {"nearest_atoms_Å": {"As": [2.36, 2.36, 2.38], "B": [2.56, 2.56, 2.61]}, "guest_off_its_site_Å": 1.2, "largest_move_of_a_host_atom_Å": 0.37, "the_cell's_moment_μB": 0, "highest_filled_orbital": {"eV": -0.05, "percent_on_the_guest": 12}, "lowest_empty_orbital": {"eV": 2.32, "percent_on_the_guest": 11}}}}, "DD-RSH-CAM": {"moments_and_shares": "Hirshfeld's and Voronoi's, in our DFT code", "nearest_atoms_of_the_replaced_atom_Å": {"As": [2.07, 2.07, 2.08, 2.08]}, "by_charge": {"+1": {"nearest_atoms_Å": {"B": [2.31, 2.34, 2.34], "As": [2.42, 2.42, 2.42, 2.69, 2.69, 2.72]}, "guest_off_its_site_Å": 1.7, "largest_move_of_a_host_atom_Å": 0.25, "the_cell's_moment_μB": 1, "moment_on_the_guest_μB": 0.04, "highest_filled_orbital": {"eV": 0.23, "percent_on_the_guest": 4}, "lowest_empty_orbital": {"eV": 1.24, "percent_on_the_guest": 5}}, "0": {"nearest_atoms_Å": {"As": [2.36, 2.36, 2.39, 2.95], "B": [2.55, 2.55, 2.6]}, "guest_off_its_site_Å": 1.22, "largest_move_of_a_host_atom_Å": 0.37, "the_cell's_moment_μB": 0, "highest_filled_orbital": {"eV": -0.03, "percent_on_the_guest": 12}, "lowest_empty_orbital": {"eV": 2.29, "percent_on_the_guest": 10}}}}}, "structure": {"host": {"relaxed_in": "r²SCAN", "relaxed_by": "our DFT code", "cell": {"a": 4.784}, "sites": [["B", "4a", 0, 0, 0], ["As", "4c", 0.25, 0.25, 0.25]], "starting_structure": "a measured one from the Crystallography Open Database"}, "defect_in_r²SCAN": {"supercell_vectors_Å": [[-7.177, 0.0, 7.177], [0.0, 7.177, 7.177], [-7.177, 7.177, 0.0]], "the_16_nearest_atoms_from_the_guest_by_charge_Å": {"+2": [["As", -1.62, -1.65, 0.54], ["As", 1.66, 1.63, 0.55], ["As", -1.18, 1.18, -2.01], ["As", 1.2, -1.19, -1.99], ["B", -2.44, -0.04, 1.54], ["B", 0.04, 2.45, 1.54], ["B", 2.47, 0.01, 1.54], ["B", -0.02, -2.47, 1.54], ["As", -1.15, 1.15, 2.69], ["As", 1.18, -1.18, 2.69], ["B", -2.39, 2.39, -0.85], ["B", 2.41, -2.41, -0.85], ["B", -2.47, -2.49, -1.03], ["B", 2.49, 2.47, -1.03], ["As", -3.6, 1.18, 0.33], ["As", -1.18, 3.6, 0.33]], "+1": [["B", -1.48, -1.48, 1.0], ["B", 1.06, -1.46, -1.5], ["B", -1.46, 1.05, -1.5], ["As", 2.38, -0.24, -0.27], ["As", -0.27, -0.26, 2.38], ["As", -0.24, 2.39, -0.27], ["As", -2.68, -0.2, -0.24], ["As", -0.2, -2.68, -0.24], ["As", -0.21, -0.21, -2.71], ["As", 2.15, 2.15, 2.13], ["B", 0.99, -1.45, 3.4], ["B", -1.46, 0.99, 3.4], ["B", 3.42, -1.44, 0.96], ["B", -1.45, 3.43, 0.96], ["B", 3.43, 0.99, -1.47], ["B", 0.98, 3.43, -1.47]], "0": [["As", -0.65, -2.16, 0.61], ["As", 2.18, 0.66, 0.61], ["As", -0.64, 0.65, -2.2], ["B", -1.75, -0.73, 1.71], ["B", 0.75, 1.76, 1.71], ["B", -1.75, 1.76, -0.81], ["As", -0.49, 0.5, 2.87], ["As", -2.91, 0.51, 0.45], ["As", -0.5, 2.93, 0.44], ["As", 1.74, -1.72, -1.8], ["B", 0.7, -3.13, 1.72], ["B", 3.15, -0.7, 1.73], ["B", -1.76, -3.13, -0.74], ["B", 3.14, 1.77, -0.75], ["B", -1.75, -0.69, -3.18], ["B", 0.7, 1.76, -3.18]]}}}, "notes": {"on all the methods": ["Charges from +2 to −4 were calculated, in a supercell of 54 atoms whose images lie 10.1 Å apart. There, at one mean-value k-point, away from Γ, VASP relaxed 89 defect structures with PBEsol, and then, with r²SCAN, the best at each charge that the defect held. A relaxation stops, often at its first step in the second functional, once it is predicted to gain under 4 meV more in the first or 8 meV in the second (16 after its first step), and that gain is counted. One that runs out of steps may have up to 50 meV left. The size correction (after Kumagai and Oba) uses a static permittivity of 9.4. Of the structures in PBEsol, 48 began from random distortions, at charges of +2, +1, 0 and −1. Where PBEsol left other forms near the best there, the lowest few were relaxed in r²SCAN too. Last, six in PBEsol began from the best structure of a nearby charge. That stage, with its finds carried to nearby charges, lowered the first supercell's own state by 0.16 eV at +1.", "With r²SCAN, VASP also ran the states that are stable or nearly so in a larger supercell, of 128 atoms whose images lie 13.5 Å apart, but at a charge of +2, a carrier that was held in the first cell didn't stay localised there by our test, which can be too strict. So they all keep the first cell's energies, of which that state's is less sure than usual.", "An electron that might trap itself beside it wasn't sought.", "Only the nearest neighbours are listed, so longer bonds may be left out.", "Every value leaves out spin–orbit coupling, which in r²SCAN narrows the host's gap by 0.07 eV (5%).", "The host was relaxed with its symmetry kept. On a coarser k-mesh that both codes took, VASP's gap with the supercell's PAW files differs from our DFT code's in HSE06 by +0.004 eV (+0.2%), and in DD-RSH-CAM by +0.047 eV (+2.6%). The conduction-band bottom is set by our DFT code's gap, so depths below it from VASP's cells would change by as much against VASP's own.", "DD-RSH-CAM's share of exact exchange comes from the electronic permittivity in r²SCAN, and wasn't made self-consistent. Fitted to the screening in the random-phase approximation on r²SCAN's bands, its inverse range is 1.37 Å⁻¹.", "The search can still miss a lower structure. In 91 settled defects of a random sample, twelve further random starting structures at each charge that they held lowered the least energy at some Fermi level by over 0.1 eV in 11, in r²SCAN's first supercell. The median of those falls was 0.4 eV (17% of the gap), and the largest 1.9 eV. Counting unstable charges too, 27 of 424 states fell by over 0.1 eV. This record's values include no such further random structures.", "At a charge of +1, the stage with random starts replaced the search's earlier state, for a gain of under 0.5 eV. That earlier state didn't go on to any larger supercell or hybrid, where it could be the lower. ", "These energies are the first supercell's alone, at one k-point. ", "To scale any error here, 0.1 eV is 5.5% of this crystal's gap in HSE06. The tests and other runs of ours that the methods' notes cite mostly used earlier builds of the programs."], "on r²SCAN": ["Aligned by the mean electrostatic potential, HSE06's valence-band top lies 0.30 eV below r²SCAN's, and its conduction-band bottom 0.15 eV above r²SCAN's, whose gap is 1.37 eV with the supercell's settings. Unless it is said below, a deep level stays put while those edges move, so its depth changes by that edge's shift.", "No negative state was found to be stable in the gap (though the crossing (0/−1) lies only 0.21 eV inside the conduction band).", "At a charge of 0, it has 3 As at 2.34 to 2.38 Å and 3 B at 2.56 to 2.61 Å, where B had 4 As at 2.07 Å (of which 1 As is now 3.04 Å away), and lies 1.2 Å off the site. At a charge of +1, with one unpaired electron and 36% of the atoms' spin on one As, it has 3 B at 2.32 to 2.35 Å and 6 As at 2.41 to 2.73 Å, where B had 4 As at 2.07 Å (of which 1 As is now 3.71 Å away), and lies 1.7 Å off the site. At a charge of +2, it has 4 As at 2.38 to 2.61 Å and 2 B at 2.89 Å, where B had 4 As at 2.07 Å, and lies 0.8 Å off the site, and two As have formed a bond of 2.76 Å.", "These energies put the crystal 23 meV per atom above its competing phases of other formulas, which is within the functional's error, so it is taken as level with them, which narrows the chemical potentials' range or fixes them.", "At a charge of +1 the defect can capture an electron from the conduction-band bottom, which frees 1.62 eV. Its luminescence isn't settled, since in one parabola the forces would account for under half of the relaxation within the cell (as where a bond forms or breaks, or more rarely where one k-point sets the two states' unlike orientations apart in energy). The atoms then move, by 4.6 amu^½ Å in mass-weighted distance. Any error in HSE06's gap passes into these energies. The two charges' structures weren't found in matching places and orientations, and copies that are alike in the crystal can differ in energy in this supercell at its one k-point. So the final state was relaxed again from its copy nearest the initial structure, and ended 0.48 eV higher.", "Where Sc has a partly filled d or f shell, its levels are less sure, since r²SCAN misplaces such a shell. That near the valence-band top, and at so high a charge, (+2/+1) may not lie in the gap at all, given the error of the correction for the cell's size.", "With the Fermi level at the valence-band top, the formation energy is 10.20 eV at a charge of −2, 13.27 eV at −3 and 16.91 eV at −4. By these runs those charges are never stable, and in a larger cell the defect may not keep them.", "The supercell's shape and volume were held, and the strain around this Sc reaches its images, so the formation energies may be too high or too low.", "The level (+2/+1) lies inside r²SCAN's own valence band, and would leave the gap if it moved with that edge to HSE06's. The level (+1/0) lies inside r²SCAN's own valence band, and would leave the gap if it moved with that edge to HSE06's. The charge +1 is stable by only 0.07 eV, which is within this method's error, so it may not be stable at all.", "The chemical potentials rest on energies at 0 K in r²SCAN, by our DFT code, of the elements, the host and any competing phases, each relaxed within its symmetry and searched for lower magnetic states in small cells. Those phases were picked from lists of known and predicted crystals by earlier calculations and learned potentials' estimates, so one may have been missed. Unmeasured cells that seem to be only the host with a little of the guest weren't counted.", "This Sc has no valence electron left to give once the defect's charge is 0, so at +2 the further holes are on the host's atoms."], "on HSE06": ["Our DFT code then relaxed the perfect cell and seven of the defect's structures in HSE06, on the same lattice. The perfect cell's atoms hardly moved. The valence-band top is the perfect cell's highest level, moved by HSE06's step from its k-point to the true top, and the gap of 1.8 eV is HSE06's by our DFT code.", "At each structure's end our DFT code searched for a lower electronic state, with the net spin free. The atoms were held in that search, so it can miss a state that is lower only once they have moved. For the states that count it found none more than 0.03 eV lower.", "As the Fermi level rises through the gap, the defect's charge goes from +1 to 0. (+1/0) lies 0.18 eV above the valence-band top and 1.65 eV below the conduction-band bottom. No negative state was found to be stable in the gap (though the crossing (0/−1) lies only 0.19 eV inside the conduction band).", "Counting from the valence-band top, the study from r²SCAN's energies, in the same gap, has (+2/+1) at 0.05 eV; (+1/0) at 0.20 eV.", "At a charge of 0, it has 3 As at 2.36 to 2.38 Å and 3 B at 2.56 to 2.61 Å, where B had 4 As at 2.07 Å (of which 1 As is now 3.02 Å away), and lies 1.2 Å off the site. At a charge of +1, with one unpaired electron and 36% of the atoms' spin on one As, it has 3 B at 2.31 to 2.34 Å and 6 As at 2.41 to 2.72 Å, where B had 4 As at 2.07 Å (of which 1 As is now 3.70 Å away), and lies 1.7 Å off the site.", "At a charge of +2 it can rearrange, but the best such structure that was found misses being stable by 0.08 eV where it comes nearest: it has 4 As at 2.39 to 2.63 Å and 4 B at 2.89 Å, where B had 4 As at 2.07 Å, and lies 0.9 Å off the site, and two As have formed a bond of 2.74 Å.", "The defect's own relaxation in HSE06 gained 0.01 eV at +2, 0.00 eV at +1, 0.01 eV at 0, 0.01 eV at −1, 0.01 eV at −2, 0.01 eV at −3 and 0.05 eV at −4.", "At a charge of +1 the defect can capture an electron from the conduction-band bottom, which frees 1.65 eV. Its luminescence isn't settled, since in one parabola the forces would account for under half of the relaxation within the cell (as where a bond forms or breaks, or more rarely where one k-point sets the two states' unlike orientations apart in energy). The atoms then move, by 4.6 amu^½ Å in mass-weighted distance. Any error in HSE06's gap passes into these energies. The two charges' structures weren't found in matching places and orientations, and copies that are alike in the crystal can differ in energy in this supercell at its one k-point. So the final state was relaxed again from its copy nearest the initial structure, and ended 0.46 eV higher.", "Where Sc has a partly filled d or f shell, its levels are less sure, since its starting structures and spins come from semilocal functionals, and a hybrid too can misplace such a shell.", "The search can miss holes that are trapped on separate anions, and the hybrid was given a further start for them only where its notes say so, on one choice of atoms. So a state with several holes may lie lower than any here, by some tenths of an eV or more, which would move or add levels on the valence band's side."], "on DD-RSH-CAM": ["Our DFT code then relaxed the perfect cell and seven of the defect's structures in DD-RSH-CAM, on the same lattice. The perfect cell's atoms hardly moved. The valence-band top is the perfect cell's highest level, moved by DD-RSH-CAM's step from its k-point to the true top, and the gap of 1.8 eV is DD-RSH-CAM's by our DFT code. DD-RSH-CAM's share of exact exchange falls from 100% at short range to 11% at long range, which is the inverse of the crystal's electronic permittivity, and is half way between at 0.3 Å.", "At each structure's end our DFT code searched for a lower electronic state, with the net spin free. The atoms were held in that search, so it can miss a state that is lower only once they have moved. For the states that count it found none more than 0.03 eV lower.", "As the Fermi level rises through the gap, the defect's charge goes from +1 to 0. (+1/0) lies 0.25 eV above the valence-band top and 1.55 eV below the conduction-band bottom. No negative state was found to be stable in the gap (though the crossing (0/−1) lies only 0.15 eV inside the conduction band).", "Counting from the valence-band top, the study from r²SCAN's energies, in HSE06's gap of 1.8 eV, has (+2/+1) at 0.05 eV; (+1/0) at 0.20 eV. That puts (+2/+1) 1.77 eV and (+1/0) 1.62 eV below HSE06's conduction-band bottom.", "At a charge of 0, it has 3 As at 2.36 to 2.39 Å and 3 B at 2.55 to 2.60 Å, where B had 4 As at 2.07 Å (of which 1 As is now 3.03 Å away), and lies 1.2 Å off the site. At a charge of +1, with one unpaired electron and 35% of the atoms' spin on one As, it has 3 B at 2.31 to 2.34 Å and 6 As at 2.42 to 2.72 Å, where B had 4 As at 2.07 Å (of which 1 As is now 3.69 Å away), and lies 1.7 Å off the site.", "At a charge of +2 it can rearrange, but the best such structure that was found misses being stable by 0.03 eV where it comes nearest: it has 4 As at 2.39 to 2.62 Å and 4 B at 2.89 Å, where B had 4 As at 2.07 Å, and lies 0.9 Å off the site, and two As have formed a bond of 2.74 Å.", "The defect's own relaxation in DD-RSH-CAM gained 0.01 eV at +2, 0.01 eV at +1, 0.01 eV at 0, 0.01 eV at −1, 0.01 eV at −2, 0.01 eV at −3 and 0.02 eV at −4.", "At a charge of +1 the defect can capture an electron from the conduction-band bottom, which frees 1.55 eV. Its luminescence isn't settled, since in one parabola the forces would account for under half of the relaxation within the cell (as where a bond forms or breaks, or more rarely where one k-point sets the two states' unlike orientations apart in energy). The atoms then move, by 4.6 amu^½ Å in mass-weighted distance. Any error in DD-RSH-CAM's gap passes into these energies. The two charges' structures weren't found in matching places and orientations, and copies that are alike in the crystal can differ in energy in this supercell at its one k-point. So the final state was relaxed again from its copy nearest the initial structure, and ended 0.46 eV higher.", "Where Sc has a partly filled d or f shell, its levels are less sure, since its starting structures and spins come from semilocal functionals, and a hybrid too can misplace such a shell.", "The search can miss holes that are trapped on separate anions, and the hybrid was given a further start for them only where its notes say so, on one choice of atoms. So a state with several holes may lie lower than any here, by some tenths of an eV or more, which would move or add levels on the valence band's side."]}, "run_times": ["HSE06 single point, with a search for lower states, in our DFT code, 2 runs (54 atoms): 76 to 141 s each on 8 vCPUs (AMD EPYC, Intel Xeon).", "HSE06 relaxation, with a search for lower states, in our DFT code, 9 runs (54 atoms): 43 to 393 s each on 8 vCPUs (AMD EPYC, Intel Xeon).", "HSE06 band edges of the host in our DFT code (2 atoms): 4 s on 16 vCPUs (AMD EPYC).", "DD-RSH-CAM single point, with a search for lower states, in our DFT code, 2 runs (54 atoms): 85 to 283 s each on 8 vCPUs (AMD EPYC, Intel Xeon).", "DD-RSH-CAM relaxation, with a search for lower states, in our DFT code, 9 runs (54 atoms): 68 to 747 s each on 8 vCPUs (AMD EPYC, Intel Xeon).", "DD-RSH-CAM band edges of the host in our DFT code (2 atoms): 4 s on 16 vCPUs (AMD EPYC).", "HSE06 single point of a reference in our DFT code, 2 runs (2 to 12 atoms): 18 s each on 8 vCPUs (AMD EPYC).", "r²SCAN single point, with a search for lower states, in our DFT code, 4 runs (54 atoms): 30 to 93 s each on 8 vCPUs (AMD EPYC, Intel Xeon).", "r²SCAN single point of a reference in our DFT code, 2 runs (2 to 12 atoms): 3 to 13 s each on 8 vCPUs (AMD EPYC).", "G₀W₀ of the host in our DFT code (2 atoms): 21 s on 16 vCPUs (Intel Xeon).", "G₀W₀ of a doped supercell in our DFT code, 2 runs (54 atoms): 35 to 37 s each on 16 vCPUs (AMD EPYC)."]}